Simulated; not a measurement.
{"formula": "Bi2Se3", "space_group": "R-3m", "property": "a dopant's or impurity's charge states, levels and formation energy", "of": {"defect": "Ti on Bi's site"}, "series": ["Guests on Bi's site in Bi2Se3 (R-3m)", "Ti on Bi's site in different crystals"], "results": {"r²SCAN+rVV10": {"method": {"name": "r²SCAN+rVV10 supercell at one k-point, searched from several starting structures in PBEsol, corrected for its size, and set against HSE06's band edges, with the energies of the states that are stable or nearly so from a larger supercell of 95 atoms at four k-points", "program": "VASP 6.6.1 for the supercells and the alignment of the band edges, and our DFT code for the host's permittivities, gap in HSE06 and competing phases, with our own scripts for the search, the relaxations and the size correction", "known_error": "As it's run here, against 45 measured levels of 3d metals on a site (19 in Si or Ge), this method was 0.21 eV off on average, or 17% of the gap (101% at worst), and mostly too high, where guessing mid-gap is 24% off. Any that it didn't find in the gap (8) count as at its edge. That missed our pass mark, since it often mistook the change from one guest to another. As it's run here, 30 levels of 3d metals were 0.19 eV from measured ones on average, or 22% of their mean depth, and mostly too high. Any that it didn't find in the gap (1) count as at its edge. For impurities of all sorts it missed our pass mark in Ge, since it lacked over a fifth of the levels and it often mistook the change from one guest to another: 29 levels were 24% of the gap off on average, and mostly too high. The tests of the method as it's run here weren't blind: the calculation, and our rules for which values count, were refined after results on those cases had been seen, though nothing was fitted to them. With earlier builds and no larger supercell, a blind test passed our mark on 28 levels of Ti to Cu, nearly all in tetrahedral semiconductors, whose depths were 0.18 eV from measured ones on average (21% of the mean depth), though both in gaps of over 3.5 eV were 0.8 eV too high. Formation energies were checked only for 8 interstitial 3d metals in Si, and were 0.43 eV (16%) from measured ones on average, and mostly too low.", "formation_energies": "They are VASP's, all lowered by 0.04 eV, which is our DFT code's difference from it on single points at a charge of +1, each with its own elements. That is because VASP's PAW files here are lighter."}, "values": {"host_band_gap_in_HSE06_eV": 0.81, "stable_charges": [1, 0], "further_charges_may_be_stable": true, "transition_levels": [{"charges": "+1/0", "rests_on": "a hydrogen-like model with r²SCAN's band mass", "above_valence_band_eV": 0.81, "below_conduction_band_eV": 0.0, "kind": "shallow donor"}], "formation_energy_with_fermi_level_at_valence_band_top_eV": {"+1": -0.06, "0": 0.74}, "formation_energy_with_fermi_level_in_mid_gap_eV": 0.34, "growth_for_these_energies": {"favours_the_defect": "most", "chemical_potentials_from_elements_at_0_K_eV": {"Ti": -2.47, "Bi": 0.0}, "in_equilibrium_with": ["elemental Bi", "solid TiSe₂ from the Materials Project"]}}, "bader_charges": {"method": "Bader's partition of r²SCAN+rVV10's density in our DFT code, on VASP's structures and spins, in units of e. They are usually much smaller than formal charges.", "by_the_cell's_charge": {"+1": {"guest": 1.74, "atom_that_it_replaces": 1.11, "nearest_neighbours": [{"element": "Se", "count": 6, "mean_charge": -0.83, "in_the_perfect_crystal": -0.78}]}}}, "second_code": {"method": "Our DFT code repeated the stable states in r²SCAN+rVV10 as single points on VASP's structures and spins, with its own PAW files and its own energies of the elements. It then searched each for a lower electronic state, with the spin free and the atoms held. The structures, the band edges, any change in a larger supercell and any hydrogen-like estimate are taken from the first calculation, so those aren't checked.", "formation_energy_from_the_elements_in_mid_gap": {"VASP_eV": -2.09, "dft_eV": -2.13, "difference_as_percent": -2.1}, "search_by_charge": {"+1": "It found no state more than 0.05 eV lower."}}}, "HSE06": {"method": {"name": "HSE06 supercell at one k-point, with the atoms relaxed from where r²SCAN+rVV10 left them after a search in PBEsol, and corrected for its size, with r²SCAN+rVV10's changes of energy in a larger supercell of 95 atoms at four k-points", "program": "Our DFT code, after the semilocal runs in VASP 6.6.1, with our own scripts for the search, the relaxations and the size correction", "known_error": "As it's run here, against 45 measured levels of 3d metals on a site (19 in Si or Ge), this method was 0.18 eV off on average, or 16% of the gap (101% at worst), where guessing mid-gap is 24% off. Any that it didn't find in the gap (7) count as at its edge. That missed our pass mark, since it often mistook the change from one guest to another. As it's run here, 30 levels of 3d metals were 0.18 eV from measured ones on average, or 21% of their mean depth. Any that it didn't find in the gap (5) count as at its edge. For impurities of all sorts it missed our pass mark in Ge, since it lacked over a fifth of the levels and it often mistook the change from one guest to another: 30 levels were 24% of the gap off on average, and mostly too high. The tests of the method as it's run here weren't blind: the calculation, and our rules for which values count, were refined after results on those cases had been seen, though nothing was fitted to them."}, "values": {"host_band_gap_eV": 0.84, "stable_charges": [1, 0], "further_charges_may_be_stable": true, "transition_levels": [{"charges": "+1/0", "above_valence_band_eV": 0.54, "below_conduction_band_eV": 0.3}], "capture_of_a_carrier": {"charge_before": 0, "captures": "hole", "zero_phonon_line_eV": 0.54, "relaxation_energy_eV": 0.29, "mean_phonon_energy_meV": 20, "huang_rhys_factor": 14.8, "classical_barrier_to_nonradiative_capture_eV": 0.05, "emission_peak_if_radiative_eV": null, "emission_width_at_300_K_eV": null}}}, "DD-RSH-CAM": {"method": {"name": "DD-RSH-CAM supercell at one k-point, with the atoms relaxed from where r²SCAN+rVV10 left them after a search in PBEsol, and corrected for its size, with r²SCAN+rVV10's changes of energy in a larger supercell of 95 atoms at four k-points", "program": "Our DFT code, after the semilocal runs in VASP 6.6.1, with our own scripts for the search, the relaxations and the size correction", "known_error": "As it's run here, against 42 measured levels of 3d metals on a site (19 in Si or Ge), this method was 0.23 eV off on average, or 19% of the gap (89% at worst), where guessing mid-gap is 24% off. Any that it didn't find in the gap (7) count as at its edge. That missed our pass mark, since it often mistook the change from one guest to another. It gave no value for 3 more. As it's run here, 27 levels of 3d metals were 0.44 eV from measured ones on average, or 51% of their mean depth. We count that as a miss. Any that it didn't find in the gap (7) count as at its edge. It gave no value for 3 more, which may be the harder ones. For impurities of all sorts it missed our pass mark in Ge, since it lacked over a fifth of the levels and it often mistook the change from one guest to another: 30 levels were 23% of the gap off on average, and mostly too high. The tests of the method as it's run here weren't blind: the calculation, and our rules for which values count, were refined after results on those cases had been seen, though nothing was fitted to them."}, "values": {"host_band_gap_eV": 0.75, "stable_charges": [1, 0], "further_charges_may_be_stable": true, "transition_levels": [{"charges": "+1/0", "above_valence_band_eV": 0.27, "below_conduction_band_eV": 0.48}], "capture_of_a_carrier": {"charge_before": 1, "captures": "electron", "zero_phonon_line_eV": 0.48, "relaxation_energy_eV": 0.32, "mean_phonon_energy_meV": 21, "huang_rhys_factor": 14.8, "classical_barrier_to_nonradiative_capture_eV": 0.02, "emission_peak_if_radiative_eV": null, "emission_width_at_300_K_eV": null}}}}, "agreement": "The functionals r²SCAN+rVV10, HSE06 and DD-RSH-CAM agree that this defect can turn positive (a donor level), and that it is stable at a charge of +1 and 0. A level counts here however deep it is, and needn't dope the crystal. Further charges may be stable in each. The one level that can be compared is (+1/0): r²SCAN+rVV10, HSE06 and DD-RSH-CAM put it 100%, 64% and 36% of the way up their gaps, and differ by 64% of the gap. In r²SCAN+rVV10 it is taken as shallow, with a hydrogen-like model's depth. These results aren't independent: the hybrids start from r²SCAN+rVV10's structures and spins, or from each other's, and try no other charge, and r²SCAN+rVV10 takes HSE06's band edges.", "formation_energy_from_the_elements_in_mid_gap": {"about": "The guest comes from its element at 0 K, and any atom that it replaces returns to its own, so no compound limits their chemical potentials. The Fermi level is in the middle of HSE06's gap, and each method has its own lowest charge there. The elements have r²SCAN's structures and magnetic orders in each method, but for weak moments and moves worth under 0.05 eV, and any change that r²SCAN found in a larger supercell is added in each. Unless it's noted otherwise, the r²SCAN and rev-vdW-DF2 values are VASP's, shifted by our DFT code's difference from it on single points in r²SCAN. The HSE06 value comes from the same code and supercells as its levels, with no dispersion forces. The rev-vdW-DF2 value comes from single points in VASP on r²SCAN's structures and spins, at each charge within 0.5 eV of the lowest in r²SCAN. HSE06's and rev-vdW-DF2's formation energies haven't been checked against measurements. HSE06's value rests on elemental Ti, and a hybrid is poorly suited to a metal with partly filled d bands.", "r²SCAN+rVV10": {"program": "VASP, shifted towards our DFT code", "charge": 1, "energy_eV": -2.13}, "HSE06": {"program": "our DFT code", "charge": 1, "energy_eV": -2.35, "by_charge_with_fermi_level_at_valence_band_top_eV": {"+1": -2.77, "0": -2.23}}, "rev-vdW-DF2": {"program": "VASP, shifted towards our DFT code", "charge": 1, "energy_eV": -1.9}, "agreement": {"on_the_sign": "they agree", "spread_eV": 0.45, "spread_as_percent_of_the_mean_size": 21}}, "explaining_quantities": {"about": "These are for the first supercell, and the charges that came out stable, except those whose energy is only an estimate. Each functional relaxes from the last one's structure, and stops once it's predicted to gain under 8 meV more (16 in r²SCAN, after its first step), so distances may be a few hundredths of an Å off its own minimum, or still the last one's. One k-point can split bonds that should be equal, by as much as 6% for a soft centre in a narrow gap, and so a splitting of that size doesn't show a real distortion. A guest's move off its site may be false too. Orbitals are Kohn–Sham ones at the supercell's one k-point, which misses the band edges, and count from that functional's own valence-band top with no correction for the cell's charge, so they aren't transition levels. The nearest atoms needn't all be bonded.", "host_band_edges_on_r²SCAN+rVV10's_structure_with_the_mean_potentials_aligned": {"r²SCAN+rVV10": {"valence_band_top_eV": 0.0, "conduction_band_bottom_eV": 0.59}, "HSE06": {"valence_band_top_eV": -0.17, "conduction_band_bottom_eV": 0.64}}, "host_static_permittivity_in_r²SCAN_principal_values": [14.5, 81.7, 81.7], "r²SCAN+rVV10": {"moments_and_shares": "within VASP's atomic spheres", "nearest_atoms_of_the_replaced_atom_Å": {"Se": [2.84, 2.85, 2.86, 3.07, 3.07, 3.07]}, "by_charge": {"+1": {"nearest_atoms_Å": {"Se": [2.55, 2.55, 2.56, 2.7, 2.71, 2.71]}, "guest_off_its_site_Å": 0.19, "largest_move_of_a_host_atom_Å": 0.42, "the_cell's_moment_μB": 0, "highest_filled_orbital": {"eV": -0.34, "percent_on_the_guest": 2}, "lowest_empty_orbital": {"eV": 0.99, "percent_on_the_guest": 59}}}}, "HSE06": {"moments_and_shares": "Hirshfeld's and Voronoi's, in our DFT code", "nearest_atoms_of_the_replaced_atom_Å": {"Se": [2.84, 2.84, 2.85, 3.06, 3.06, 3.07]}, "by_charge": {"+1": {"nearest_atoms_Å": {"Se": [2.54, 2.54, 2.55, 2.66, 2.67, 2.67]}, "guest_off_its_site_Å": 0.22, "largest_move_of_a_host_atom_Å": 0.43, "the_cell's_moment_μB": 0, "highest_filled_orbital": {"eV": -0.32, "percent_on_the_guest": 1}, "lowest_empty_orbital": {"eV": 1.35, "percent_on_the_guest": 8}}, "0": {"nearest_atoms_Å": {"Se": [2.62, 2.64, 2.66, 2.71, 2.74, 2.74]}, "guest_off_its_site_Å": 0.23, "largest_move_of_a_host_atom_Å": 0.34, "the_cell's_moment_μB": 1, "moment_on_the_guest_μB": 0.94, "highest_filled_orbital": {"eV": -0.09, "percent_on_the_guest": 41}, "lowest_empty_orbital": {"eV": 1.39, "percent_on_the_guest": 2}}}}, "DD-RSH-CAM": {"moments_and_shares": "Hirshfeld's and Voronoi's, in our DFT code", "nearest_atoms_of_the_replaced_atom_Å": {"Se": [2.84, 2.84, 2.85, 3.07, 3.07, 3.07]}, "by_charge": {"+1": {"nearest_atoms_Å": {"Se": [2.54, 2.54, 2.55, 2.66, 2.66, 2.66]}, "guest_off_its_site_Å": 0.23, "largest_move_of_a_host_atom_Å": 0.45, "the_cell's_moment_μB": 0, "highest_filled_orbital": {"eV": -0.35, "percent_on_the_guest": 1}, "lowest_empty_orbital": {"eV": 1.26, "percent_on_the_guest": 5}}, "0": {"nearest_atoms_Å": {"Se": [2.62, 2.65, 2.67, 2.7, 2.74, 2.75]}, "guest_off_its_site_Å": 0.24, "largest_move_of_a_host_atom_Å": 0.35, "the_cell's_moment_μB": 1, "moment_on_the_guest_μB": 0.96, "highest_filled_orbital": {"eV": -0.34, "percent_on_the_guest": 5}, "lowest_empty_orbital": {"eV": 1.3, "percent_on_the_guest": 2}}}}}, "structure": {"host": {"relaxed_in": "r²SCAN+rVV10", "relaxed_by": "our DFT code", "cell": {"a": 4.145, "c": 29.28}, "sites": [["Bi", "6c", 0, 0, 0.3994], ["Se", "3a", 0, 0, 0], ["Se", "6c", 0, 0, 0.2143]], "starting_structure": "a measured one from the Crystallography Open Database"}, "defect_in_r²SCAN+rVV10": {"supercell_vectors_Å": [[-10.362, 3.589, 0.0], [-4.145, -4.786, -9.76], [-6.217, -5.982, 9.76]], "the_16_nearest_atoms_from_the_guest_by_charge_Å": {"+1": [["Se", 0.01, 2.06, 1.5], ["Se", -1.79, -1.04, 1.5], ["Se", 1.79, -1.04, 1.51], ["Se", -1.87, 1.08, -1.62], ["Se", 0.0, -2.18, -1.61], ["Se", 1.88, 1.09, -1.62], ["Bi", -2.07, 3.54, 0.17], ["Bi", 2.08, 3.55, 0.17], ["Bi", 4.11, 0.0, 0.18], ["Bi", -2.04, -3.57, 0.19], ["Bi", -4.12, 0.01, 0.18], ["Bi", 2.05, -3.58, 0.19], ["Bi", 2.06, -1.21, -3.67], ["Bi", -2.07, -1.21, -3.68], ["Bi", 0.01, 2.39, -3.69], ["Se", -0.01, 4.78, -1.75]]}}}, "notes": {"on all the methods": ["Charges from +1 to −1 were calculated, in a supercell of 50 atoms whose images lie 11.0 Å apart. There, at one mean-value k-point, away from Γ, VASP relaxed 20 defect structures with PBEsol, and then, with r²SCAN+rVV10, the best at each charge that the defect held. A relaxation stops, often at its first step in the second functional, once it is predicted to gain under 4 meV more in the first or 8 meV in the second (16 after its first step), and that gain is counted. One that runs out of steps may have up to 50 meV left. The size correction (after Kumagai and Oba) uses a static permittivity of 15 to 82 by axis. Of the structures in PBEsol, 8 began from random distortions, at charges of +1 and 0. Where PBEsol left other forms near the best there, the lowest few were relaxed in r²SCAN+rVV10 too. That stage found no clearly lower state that is counted.", "Only the nearest neighbours are listed, so longer bonds may be left out.", "Every value leaves out spin–orbit coupling, which in r²SCAN+rVV10 narrows the host's gap by 0.55 eV (91%).", "The host was relaxed with its symmetry kept. On a coarser k-mesh that both codes took, VASP's gap with the supercell's PAW files differs from our DFT code's in HSE06 by +0.001 eV (+0.1%), and in DD-RSH-CAM by +0.022 eV (+3.0%).", "DD-RSH-CAM's share of exact exchange comes from the electronic permittivity in r²SCAN, and wasn't made self-consistent. Fitted to the screening in the random-phase approximation on r²SCAN's bands, its inverse range is 1.19 Å⁻¹.", "Spin–orbit coupling closes the host's gap in r²SCAN, or nearly does, and may invert its bands, so that gap's change may understate how far the edges move.", "The search can still miss a lower structure. In 91 settled defects of a random sample, twelve further random starting structures at each charge that they held lowered the least energy at some Fermi level by over 0.1 eV in 11, in r²SCAN's first supercell. The median of those falls was 0.4 eV (17% of the gap), and the largest 1.9 eV. Counting unstable charges too, 27 of 424 states fell by over 0.1 eV. This record's values include no such further random structures.", "To scale any error here, 0.1 eV is 12% of this crystal's gap in HSE06. The tests and other runs of ours that the methods' notes cite mostly used earlier builds of the programs."], "on r²SCAN+rVV10": ["Aligned by the mean electrostatic potential, HSE06's valence-band top lies 0.17 eV below r²SCAN+rVV10's, and its conduction-band bottom 0.05 eV above r²SCAN+rVV10's, whose gap is 0.59 eV with the supercell's settings. Unless it is said below, a deep level stays put while those edges move, so its depth changes by that edge's shift.", "With r²SCAN+rVV10, VASP also relaxed the states that are stable or nearly so in a larger supercell, of 95 atoms whose images lie 14.3 Å apart, and corrected them likewise. That changed their energies by +0.19 eV at +1 and +0.12 eV at 0. In that cell they and the perfect crystal were last relaxed with four k-points in place of one, which by itself changed their energies by up to 0.20 eV. The results include those changes, while the structures are the first cell's. Any other charge takes the change of the nearest one that was repeated. Counting from the valence-band top, the first cell alone gave (+1/0) shallow, under 0.01 eV from the conduction-band bottom by a hydrogen-like model. A still larger cell might move the formation energy by up to as much again, either way.", "The level (+1/0) is shallow: no deeper state of its electron was found by a search that began in PBEsol, and a hydrogen-like model with a calculated band mass of 0.17 free-electron masses binds it by under 0.01 eV.", "At a charge of +1, it has 6 Se at 2.55 to 2.71 Å, where Bi had 6 Se at 2.85 to 3.08 Å.", "Where Ti has a partly filled d or f shell, its levels are less sure, since r²SCAN misplaces such a shell. At a charge of −1 the extra electrons spread widely from each of the search's usual starting structures that settled in PBEsol, whose conduction band lies too low. So four distorted starting structures were relaxed again at a k-point where that band lies 0.31 eV higher. None gave a settled structure with those electrons localised in the gap. A DX centre isn't ruled out.", "With the Fermi level less than 0.06 eV above the valence-band top its energy is below zero, so it would form until it had pushed the Fermi level back.", "The chemical potentials rest on energies at 0 K in r²SCAN+rVV10, by our DFT code, of the elements, the host and any competing phases, each relaxed within its symmetry and searched for lower magnetic states in small cells. Those phases were picked from lists of known and predicted crystals by earlier calculations and learned potentials' estimates, so one may have been missed. Unmeasured cells that seem to be only the host with a little of the guest weren't counted."], "on HSE06": ["Our DFT code then relaxed the perfect cell and two of the defect's structures in HSE06, on the same lattice but without dispersion forces. The perfect cell's atoms moved by up to 0.03 Å, which gained 0.04 eV, and the defect's structures were given the same moves beforehand. The valence-band top and the gap of 0.84 eV are HSE06's by our DFT code for the crystal's own cell, whose atoms were relaxed likewise, but on a k-mesh and with its symmetry kept. That widened the gap by 0.03 eV.", "At each structure's end our DFT code searched for a lower electronic state, with the net spin free. The atoms were held in that search, so it can miss a state that is lower only once they have moved. For the states that count it found none more than 0.03 eV lower.", "With r²SCAN+rVV10, VASP also relaxed the states that are stable or nearly so in a larger supercell, of 95 atoms whose images lie 14.3 Å apart, and corrected them likewise. That changed their energies by +0.19 eV at +1 and +0.12 eV at 0. In that cell they and the perfect crystal were last relaxed with four k-points in place of one, which by itself changed their energies by up to 0.20 eV. HSE06 wasn't run in that cell, and its energies at those charges are given the same changes. Any other charge takes the change of the nearest one that was repeated.", "As the Fermi level rises through the gap, the defect's charge goes from +1 to 0. (+1/0) lies 0.54 eV above the valence-band top and 0.30 eV below the conduction-band bottom. No negative state was found to be stable in the gap.", "Counting from the valence-band top, the study from r²SCAN+rVV10's energies, in HSE06's gap of 0.81 eV on r²SCAN's structure, has (+1/0) shallow, under 0.01 eV from the conduction-band bottom by a hydrogen-like model.", "At a charge of +1, it has 6 Se at 2.54 to 2.67 Å, where Bi had 6 Se at 2.84 to 3.07 Å. At a charge of 0, with one unpaired electron and 89% of the atoms' spin on one Ti, it has 6 Se at 2.62 to 2.74 Å, where Bi had 6 Se at 2.84 to 3.07 Å.", "The defect's own relaxation in HSE06 gained 0.02 eV at +1 and 0.01 eV at 0.", "At a charge of 0 the defect can capture a hole from the valence-band top, which frees 0.54 eV. The atoms then move, by 2.4 amu^½ Å in mass-weighted distance, and give 0.29 eV to phonons, so the emission peaks at 0.25 eV. Of that relaxation, 0.09 eV is the correction for the cell's size, mostly for the ions' polarisation beyond it. The motion and its forces are only those within the cell. By the forces that set off that motion, the phonons' mean energy is 20 meV, and so the Huang–Rhys factor is 15. That makes the band 0.18 eV wide at half its height in the cold, and 0.29 eV at 300 K. The two states' parabolas cross 0.05 eV up, which is the classical barrier to capture without light. Any error in HSE06's gap passes into these energies. Stiff modes rule the phonons' mean energy, so the Huang–Rhys factor is a lower bound. This isn't the light of a transition within Ti's own d or f shells, which wasn't calculated. By these energies so much of what the capture frees goes to phonons that it would hardly give light, so its peak and width are only for information. This hybrid's light, as it's calculated here, wasn't checked against measurement. This capture's relaxation rests on one k-point in the first supercell, and has no usable check on more. ", "Where Ti has a partly filled d or f shell, its levels are less sure, since its starting structures and spins come from semilocal functionals, and a hybrid too can misplace such a shell. At a charge of −1 the extra electrons spread widely from each of the search's usual starting structures that settled in PBEsol, whose conduction band lies too low. So four distorted starting structures were relaxed again at a k-point where that band lies 0.31 eV higher. None gave a settled structure with those electrons localised in the gap. A DX centre isn't ruled out."], "on DD-RSH-CAM": ["Our DFT code then relaxed the perfect cell and two of the defect's structures in DD-RSH-CAM, on the same lattice but without dispersion forces. The perfect cell's atoms moved by up to 0.01 Å, which gained 0.01 eV, and the defect's structures were given the same moves beforehand. The valence-band top and the gap of 0.75 eV are DD-RSH-CAM's by our DFT code for the crystal's own cell, whose atoms were relaxed likewise, but on a k-mesh and with its symmetry kept. That widened the gap by 0.02 eV. DD-RSH-CAM's share of exact exchange falls from 100% at short range to 6% at long range, which is the inverse of the crystal's electronic permittivity, and is half way between at 0.4 Å.", "At each structure's end our DFT code searched for a lower electronic state, with the net spin free. The atoms were held in that search, so it can miss a state that is lower only once they have moved. For the states that count it found none more than 0.03 eV lower.", "With r²SCAN+rVV10, VASP also relaxed the states that are stable or nearly so in a larger supercell, of 95 atoms whose images lie 14.3 Å apart, and corrected them likewise. That changed their energies by +0.19 eV at +1 and +0.12 eV at 0. In that cell they and the perfect crystal were last relaxed with four k-points in place of one, which by itself changed their energies by up to 0.20 eV. DD-RSH-CAM wasn't run in that cell, and its energies at those charges are given the same changes. Any other charge takes the change of the nearest one that was repeated.", "As the Fermi level rises through the gap, the defect's charge goes from +1 to 0. (+1/0) lies 0.27 eV above the valence-band top and 0.48 eV below the conduction-band bottom. No negative state was found to be stable in the gap.", "Counting from the valence-band top, the study from r²SCAN+rVV10's energies, in HSE06's gap of 0.8 eV, has (+1/0) shallow, under 0.01 eV from the conduction-band bottom by a hydrogen-like model.", "At a charge of +1, it has 6 Se at 2.54 to 2.66 Å, where Bi had 6 Se at 2.85 to 3.08 Å. At a charge of 0, with one unpaired electron and 89% of the atoms' spin on one Ti, it has 6 Se at 2.62 to 2.75 Å, where Bi had 6 Se at 2.85 to 3.08 Å.", "The defect's own relaxation in DD-RSH-CAM gained 0.03 eV at +1 and 0.01 eV at 0.", "At a charge of +1 the defect can capture an electron from the conduction-band bottom, which frees 0.48 eV. The atoms then move, by 2.5 amu^½ Å in mass-weighted distance, and give 0.32 eV to phonons, so the emission peaks at 0.17 eV. Of that relaxation, 0.08 eV is the correction for the cell's size, mostly for the ions' polarisation beyond it. The motion and its forces are only those within the cell. By the forces that set off that motion, the phonons' mean energy is 21 meV, and so the Huang–Rhys factor is 15. That makes the band 0.19 eV wide at half its height in the cold, and 0.31 eV at 300 K. The two states' parabolas cross 0.02 eV up, which is the classical barrier to capture without light. Any error in DD-RSH-CAM's gap passes into these energies. Stiff modes rule the phonons' mean energy, so the Huang–Rhys factor is a lower bound. This isn't the light of a transition within Ti's own d or f shells, which wasn't calculated. By these energies so much of what the capture frees goes to phonons that it would hardly give light, so its peak and width are only for information. This hybrid's light, as it's calculated here, wasn't checked against measurement. This capture's relaxation rests on one k-point in the first supercell, and has no usable check on more. ", "Where Ti has a partly filled d or f shell, its levels are less sure, since its starting structures and spins come from semilocal functionals, and a hybrid too can misplace such a shell. At a charge of −1 the extra electrons spread widely from each of the search's usual starting structures that settled in PBEsol, whose conduction band lies too low. So four distorted starting structures were relaxed again at a k-point where that band lies 0.31 eV higher. None gave a settled structure with those electrons localised in the gap. A DX centre isn't ruled out."]}, "run_times": ["HSE06 single point, with a search for lower states, in our DFT code, 2 runs (50 atoms): 110 to 274 s each on 8 vCPUs (AMD EPYC).", "HSE06 relaxation, with a search for lower states, in our DFT code, 3 runs (50 atoms): 186 to 1,068 s each on 8 vCPUs (AMD EPYC).", "HSE06 band edges of the host in our DFT code, 2 runs (5 atoms): 9 s each on 16 vCPUs (Intel Xeon).", "HSE06 relaxation of the host's own cell in our DFT code (5 atoms): 45 s on 8 vCPUs (Intel Xeon).", "DD-RSH-CAM single point, with a search for lower states, in our DFT code, 2 runs (50 atoms): 323 to 946 s each on 8 vCPUs (AMD EPYC).", "DD-RSH-CAM relaxation, with a search for lower states, in our DFT code, 3 runs (50 atoms): 380 to 4,851 s each on 8 vCPUs (AMD EPYC, Intel Xeon).", "DD-RSH-CAM band edges of the host in our DFT code, 2 runs (5 atoms): 9 to 12 s each on 16 vCPUs (Intel Xeon).", "DD-RSH-CAM relaxation of the host's own cell in our DFT code (5 atoms): 32 s on 8 vCPUs (AMD EPYC).", "HSE06 single point of a reference in our DFT code, 2 runs (2 atoms): 21 to 69 s each on 8 vCPUs (AMD EPYC, Intel Xeon).", "r²SCAN+rVV10 single point, with a search for lower states, in our DFT code, 2 runs (50 atoms): 78 to 154 s each on 8 vCPUs (AMD EPYC, Intel Xeon).", "r²SCAN+rVV10 single point of a reference in our DFT code, 2 runs (2 atoms): 7 to 14 s each on 8 vCPUs (AMD EPYC, Intel Xeon)."]}